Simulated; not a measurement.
{"formula": "Hf2PdAu6", "space_group": "C2/m", "property": "plasma frequency and Fermi velocity", "method": {"name": "r²SCAN", "program": "The DFT code and BoltzTraP2 26.3.1", "known_error": "In our tests on 28 metals, its plasma frequencies missed the measured ones by 13% in the median and were mostly too high, most of all in the magnets Fe and FeSn, at 1.7 and 2.6 times the measured."}, "notes": ["BoltzTraP2 interpolated the bands from 1014 irreducible k-points. The sums over the Fermi surface are at 300 K, without spin–orbit coupling. The plasma frequency is Drude's, unscreened. All electrons are taken to have one mean free path λ, which isn't calculated. Correlations that make electrons heavier are left out."], "structure": {"cell": {"a": 13.065, "b": 3.865, "c": 6.901, "beta": 113.13}, "sites": [["Hf", "4i", 0.4393, 0, 0.6783], ["Pd", "2a", 0, 0, 0], ["Au", "4i", 0.1047, 0, 0.6677], ["Au", "4i", 0.2221, 0, 0.3317], ["Au", "4i", 0.3408, 0, 0.0022]], "relaxed_in": "r²SCAN", "starting_structure": "a calculated one from the Alexandria database"}, "values": {"plasma_frequency_eV": 3.56, "rms_fermi_velocity_1e5_m_per_s": 4.77, "resistivity_times_mean_free_path_1e-16_ohm_m2": 21.0, "lowest_plasma_frequency_eV": 2.79, "highest_plasma_frequency_eV": 4.29, "resistivity_times_mean_free_path_along_best_axis_1e-16_ohm_m2": 16.4, "resistivity_times_mean_free_path_along_worst_axis_1e-16_ohm_m2": 32.8}, "ground_state": {"method": "r²SCAN", "program": "dft", "energy_above_hull_meV_per_atom": 87, "magnetic_order": "none"}, "notes_on_the_results": {"notes": ["The plasma frequency is 4.29 eV along b, 3.43 at 18° from [10−1] and 2.79 at 19° from [101], with a root mean square of 3.56. On their own k-mesh, these sums have 0.38 states per eV and atom at the Fermi level.", "The resistivity times λ is 16.4 × 10⁻¹⁶ Ω m² along b, 19.4 at 20° from c and 32.8 at 20° from the normal to the bc plane, with a harmonic mean of 21.0."]}, "run_times": {"this_property": ["r²SCAN single point with band energies, 5 runs (9 atoms, 300 k-points): from 13 s (bands at 320 k-points) to 31 s (bands at 396 k-points) on 16 vCPUs, summing to 1.7 min.", "BoltzTraP2, band interpolation and Boltzmann transport, 3 runs (9 atoms): from 6 s (5 bands, 137 irreducible k-points) to 9 s (6 bands, 1,014 irreducible k-points) on 4 vCPUs (AMD EPYC), summing to 24 s.", "Together these used 28 vCPU-minutes."]}}